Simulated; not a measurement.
{"formula": "Ba6SbB3S12", "space_group": "P2_1/c", "property": "an insulator's band gap by Slater's half-occupation idea, a semilocal stand-in for GW", "method": {"name": "the DFT-1/2 method, starting from the crystal as relaxed in r²SCAN+rVV10", "program": "VASP 6.6.1; Quantum ESPRESSO 7.5 for the free atoms' tabulated potentials", "run_in": "PBEsol-1/2", "in_general": "Ferreira, Marques and Teles's method (2008) adds to PBEsol the change in an atom's potential on losing half an electron, cut off to give the widest gap. It is self-consistent, without spin–orbit coupling. Against Tran and Blaha's measured gaps (2017), ours average 0.3 eV too wide for 32 semiconductors (at worst 1.0), and too narrow for five wide-gap oxides (0.5), seven wide-gap halides (1.0), and copper(I) oxide and halides (0.9). Quantum ESPRESSO's atomic code gives that change in the potential, and VASP the levels. Our own scripts trim the change, add it to the PAW data, choose the shells and radii, and find the band edges.", "caveats": ["Its base functional and its rule for d shells were kept here partly because the alternatives overshot measured gaps further, and this crystal may have been among those compared."]}, "caution": "Some of these results are doubtful; see the notes after them.", "structure": {"cell": {"a": 12.895, "b": 21.103, "c": 8.396, "beta": 101.65}, "sites": [["Ba", "4e", 0.0121, 0.1588, 0.3728], ["Ba", "4e", 0.1091, 0.6316, 0.658], ["Ba", "4e", 0.2642, 0.0825, 0.0585], ["Ba", "4e", 0.2694, 0.0129, 0.5495], ["Ba", "4e", 0.3678, 0.6376, 0.4047], ["Ba", "4e", 0.485, 0.6669, 0.9702], ["Sb", "4e", 0.2607, 0.248, 0.2368], ["B", "4e", 0.0568, 0.0056, 0.7688], ["B", "4e", 0.2357, 0.7201, 0.0274], ["B", "4e", 0.471, 0.5315, 0.7335], ["S", "4e", 0.0784, 0.0194, 0.2382], ["S", "4e", 0.0922, 0.0849, 0.71], ["S", "4e", 0.1119, 0.2046, 0.0369], ["S", "4e", 0.1317, 0.7384, 0.3929], ["S", "4e", 0.1654, 0.5483, 0.3458], ["S", "4e", 0.2301, 0.6343, 0.0315], ["S", "4e", 0.2636, 0.1536, 0.4172], ["S", "4e", 0.3359, 0.5566, 0.7295], ["S", "4e", 0.3447, 0.7397, 0.6598], ["S", "4e", 0.4096, 0.2062, 0.1272], ["S", "4e", 0.4344, 0.4113, 0.315], ["S", "4e", 0.4939, 0.5493, 0.2042]], "relaxed_in": "r²SCAN+rVV10", "starting_structure": "a measured one from the Crystallography Open Database"}, "values": {"band_gap_in_PBEsol-1/2_in_eV": 3.26, "excess_of_the_least_direct_gap_over_the_band_gap_in_PBEsol-1/2_in_eV": 0.04}, "notes_on_the_results": {"notes": ["Band gap in PBEsol-1/2, by VASP, on the structure that r²SCAN+rVV10 gave: 3.26 eV, indirect, from a point near k = (0.27, 0, −0.41) to the zone-boundary point k = (0.5, 0, 0). The least direct gap is 3.30 eV, at the zone-boundary point k = (0.5, 0, 0). Here k is in the reciprocal axes of the conventional cell.", "In plain PBEsol, the valence top's projection on the atoms' orbitals is 84% S p. Half an electron was taken from S 3p.", "The radius was scanned on a coarser k-mesh, where plain PBEsol gives a gap of 2.45 eV. With S 3p's potential cut off at 1.34, 1.57 and 1.83 Å, the gap is 3.06, 3.25 and 3.24 eV, so 1.69 Å was taken, at the peak of a curve through those.", "With the correction, Sb 5s holds 16% of the top on that mesh, short of the quarter from which a shell is corrected. Correcting it too would give 3.46 eV there, in place of 3.28. That threshold is only a convention, and a like crystal may fall on its other side.", "With the correction, the projection is 70% S p and 17% Sb s at the valence top, and 47% B p, 28% S p and 16% S d at the conduction bottom. The tin and lead chalcogenides that we tested have such a top too, and their gaps came out too wide by about 0.6 eV or more, partly for want of spin–orbit coupling.", "Band gap in r²SCAN+rVV10 itself, by our DFT code in the ground state: 2.81 eV, direct, at a point near k = (0.15, 0, −0.16)."], "on_the_method": {"caveats": ["With the correction, the projection is 70% S p and 17% Sb s at the valence top, and 47% B p, 28% S p and 16% S d at the conduction bottom. The tin and lead chalcogenides that we tested have such a top too, and their gaps came out too wide by about 0.6 eV or more, partly for want of spin–orbit coupling."]}}, "run_times": {"this_calculation": ["VASP, PBEsol-1/2 ground state and band-edge search, with the coarser runs that choose the correction (88 atoms, 6 k-points): 5.5 h on 60 vCPUs (AMD EPYC)."]}}